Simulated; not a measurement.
{"material": "VIr on GaN(10-10)", "family": "contacts to nitride semiconductors", "design": {"semiconductor": "GaN", "face": "(10-10)", "contact": "VIr"}, "name": "VIr on GaN(10-10)", "semiconductor": "GaN", "semiconductor_face": "(10-10)", "contact": "VIr", "contact_structure": "relaxed from COD 2310206", "contact_space_group": "Cmmm", "spin": "none, so any magnetic order is left out", "terminating_element": null, "segregated_element": null, "method": "Periodic cells of alternating semiconductor and contact, each with two interfaces and its own orientation of the contact, which takes the strain. The learned potential PET-MAD chose each cell's endings and arrangement. Our DFT code then relaxed all but the semiconductor's middle in r²SCAN (PAW, 480 eV). A barrier joins r²SCAN's Fermi level to the bulk's HSE06 band edges through the electrostatic potential in that middle, with spin–orbit coupling in the valence edge. It and the interface energy are means of the cell's two interfaces. The interface energy is against the bulk semiconductor and the strained contact, whose strain energy is the learned potential's, at the chemical potentials given, which are in the middle of any range that is left free, and against the pure element for any added atoms. That with no reservoir has each cell at the potentials that favour it least, of those that the two crystals allow. A relaxation has settled once its forces are under 0.12 eV/Å and the next step promises under 0.03 eV, or once they are under 0.35 eV/Å and two steps have gained under 0.03 eV.", "check_against_measurements": {"summary": "This method failed its comparison with measurements on such contacts. Against published electron barriers of 13 contacts on GaN and AlN, it was 1.16 eV off (root mean square), though studies of n-type and p-type layers differ by more than that among themselves. Within one study, the difference between two contacts was 1.00 eV off, which is worse than the 0.42 eV of predicting none. AlGaN₂, BN, most compounds and interface energies are unchecked. That comparison came before the search was made to favour stoichiometric faces, and a rerun of most of its cases was still worse than predicting none. The calculated gaps of GaN and AlN are 3.15 and 5.61 eV, against a measured 3.43 (Liu et al., MRS Proceedings) and 6.02 (Physical Review B 82, 075208, 2010). So these values are this method's, and aren't known to be a real contact's.", "properties": {}}, "notes": ["every interface is clean and at 0 K; the search lets the outer 3 to 4 Å of each crystal mix, which for a reactive metal can take up most or all of the contact, as that may be only 11 Å thick", "the search is short and can miss the lowest arrangement, and the barriers have no image lowering or band bending", "the k-mesh is shifted to leave out the zone's centre, so states at a band's very edge aren't sampled; a negative barrier means that the Fermi level lies in the band, and its size is rough", "VASP supplied the band edges' small steps from the k-mesh to the true extrema, and the spin–orbit shift", "in choosing the cells, any more or less N than a stoichiometric face has was priced at whichever end of the semiconductor's range of chemical potentials favours it least"], "electron_barrier_eV": 0.62, "hole_barrier_eV": 2.54, "hse06_band_gap_eV": 3.15, "interface_energy_J_per_m2": 1.69, "interface_energy_with_no_reservoir_J_per_m2": 1.79, "values_are": "means over the cells", "cells_without_a_result": 0, "barrier_standard_error_eV": 0.19, "barrier_standard_error_is": "from the 0.27 eV by which such a contact's cells usually scatter", "chemical_potentials_against_the_elements_eV": {"Ga": -0.65, "N": -0.65, "V": -0.61, "Ir": -0.61}, "cells": [{"contact_face": "(021)", "contact_strains_percent": [4.9, -6.0], "area_angstrom2": 49.7, "formula": "Ga54Ir21N54V23", "electron_barrier_eV": 0.61, "hole_barrier_eV": 2.54, "interface_energy_J_per_m2": 1.57, "rough_electron_barriers_at_the_semiconductors_upper_and_lower_faces_from_the_field_in_its_middle_eV": [0.67, 0.55], "k_mesh": [6, 4, 1], "largest_force_eV_per_angstrom": 0.04, "relaxation_settled": true, "thickest_mixed_layer_angstrom": 0.0, "contact_atoms": 44, "contact_atoms_over_3.6_angstrom_from_the_semiconductors": 26, "structure_from_the_learned_potential": {"lattice_angstrom": [[0.0, 5.194, 0.0], [-9.565, 0.0, 0.0], [0.482, -1.82, 37.642]], "species": ["Ir", "V", "Ir", "V", "V", "Ir", "V", "Ir", "Ir", "Ir", "V", "Ir", "V", "V", "V", "N", "N", "N", "Ga", "Ga", "Ga", "Ga", "Ga", "N", "N", "Ga", "N", "N", "N", "N", "Ga", "Ga", "Ga", "Ga", "N", "Ga", "Ga", "N", "N", "N", "N", "N", "Ga", "Ga", "Ga", "Ga", "N", "Ga", "N", "Ga", "N", "Ga", "N", "Ga", "N", "Ga", "N", "Ga", "N", "Ga", "N", "Ga", "N", "Ga", "N", "Ga", "N", "Ga", "N", "Ga", "N", "Ga", "N", "Ga", "N", "Ga", "N", "Ga", "N", "Ga", "N", "Ga", "N", "Ga", "N", "Ga", "N", "Ga", "N", "Ga", "N", "Ga", "N", "Ga", "Ga", "Ga", "N", "N", "N", "N", "Ga", "N", "Ga", "Ga", "N", "Ga", "Ga", "N", "N", "Ga", "N", "N", "Ga", "Ga", "N", "Ga", "N", "Ga", "N", "Ga", "N", "N", "Ga", "V", "V", "V", "Ir", "Ir", "Ir", "V", "Ir", "Ir", "V", "Ir", "V", "V", "Ir", "Ir", "V", "V", "V", "V", "Ir", "Ir", "Ir", "Ir", "V", "V", "V", "V", "Ir", "Ir"], "cartesian_positions_angstrom": [[-2.323, 3.869, -15.972], [-4.664, 2.246, -15.808], [-7.129, 1.186, -15.416], [-7.004, 3.771, -16.027], [-9.528, 0.222, -15.898], [-9.399, 2.725, -15.632], [-2.263, 1.261, -15.565], [-4.72, 4.964, -15.2], [-6.049, 3.087, -13.754], [-3.335, 3.011, -13.733], [-1.276, 4.485, -13.705], [-8.375, 4.43, -13.786], [-9.595, 1.417, -13.388], [-6.273, 0.626, -12.983], [-3.295, 0.694, -13.047], [-1.575, 0.549, -12.119], [-8.002, 0.636, -12.107], [-4.79, 0.58, -11.851], [-1.641, 2.634, -11.901], [-7.834, 2.744, -11.994], [-4.74, 2.67, -11.752], [-1.588, 5.176, -10.196], [-7.986, 5.203, -10.189], [-7.954, 3.239, -10.137], [-1.617, 3.217, -10.082], [-4.785, 5.171, -10.016], [-4.779, 3.232, -9.961], [-0.006, 0.627, -9.266], [-3.155, 0.618, -9.203], [-6.415, 0.63, -9.203], [-9.556, 2.583, -9.216], [-3.168, 2.565, -9.113], [-6.407, 2.579, -9.14], [-0.001, 5.184, -7.382], [-9.561, 3.226, -7.388], [-3.172, 5.18, -7.334], [-6.395, 5.184, -7.337], [-3.18, 3.229, -7.318], [-6.388, 3.231, -7.334], [-4.785, 0.632, -6.454], [-1.579, 0.634, -6.448], [-7.988, 0.636, -6.449], [-1.576, 2.59, -6.422], [-7.983, 2.591, -6.423], [-4.787, 2.59, -6.416], [-4.783, 0.001, -4.592], [-4.784, 3.239, -4.598], [-1.59, 0.001, -4.591], [-1.59, 3.238, -4.602], [-7.974, 0.001, -4.592], [-7.975, 3.239, -4.602], [-6.377, 2.599, -3.682], [-6.377, 0.642, -3.682], [-3.188, 2.599, -3.682], [-3.188, 0.642, -3.682], [0.0, 2.599, -3.682], [0.0, 0.642, -3.682], [-3.188, 0.002, -1.841], [-3.188, 3.239, -1.841], [0.0, 0.002, -1.841], [0.0, 3.239, -1.841], [-6.377, 0.002, -1.841], [-6.377, 3.239, -1.841], [-4.783, 2.599, -0.92], [-4.783, 0.642, -0.92], [-1.594, 2.599, -0.92], [-1.594, 0.642, -0.92], [-7.971, 2.599, -0.92], [-7.971, 0.642, -0.92], [-1.594, 0.002, 0.92], [-1.594, 3.239, 0.92], [-7.971, 0.002, 0.92], [-7.971, 3.239, 0.92], [-4.783, 0.002, 0.92], [-4.783, 3.239, 0.92], [-3.188, 2.599, 1.841], [-3.188, 0.642, 1.841], [0.0, 2.599, 1.841], [0.0, 0.642, 1.841], [-6.377, 2.599, 1.841], [-6.377, 0.642, 1.841], [0.0, 0.002, 3.682], [0.0, 3.239, 3.682], [-6.377, 0.002, 3.682], [-6.377, 3.239, 3.682], [-3.188, 0.002, 3.682], [-3.188, 3.239, 3.682], [-1.597, 2.599, 4.589], [-1.599, 0.643, 4.603], [-7.969, 2.599, 4.59], [-7.969, 0.642, 4.607], [-4.78, 2.599, 4.588], [-4.78, 0.643, 4.601], [-4.77, 5.195, 6.424], [-1.612, 5.194, 6.427], [-7.964, 5.196, 6.436], [-4.772, 3.241, 6.436], [-1.609, 3.238, 6.441], [-7.964, 3.238, 6.446], [-0.016, 0.641, 7.333], [-0.008, 2.594, 7.318], [-6.353, 0.642, 7.357], [-6.358, 2.598, 7.333], [-3.195, 2.596, 7.361], [-3.197, 0.637, 7.393], [-0.043, 5.184, 9.141], [-6.313, 5.195, 9.179], [-0.019, 3.233, 9.174], [-6.337, 3.241, 9.192], [-3.21, 5.193, 9.23], [-3.203, 3.236, 9.228], [-7.971, 0.662, 9.942], [-7.961, 2.597, 10.015], [-1.599, 2.584, 10.096], [-1.61, 0.635, 10.13], [-4.781, 2.603, 10.162], [-4.77, 0.646, 10.239], [-7.965, 0.078, 11.717], [-7.924, 3.284, 11.835], [-1.653, 5.284, 12.002], [-1.589, 3.226, 11.947], [-4.783, 3.254, 12.048], [-4.709, 0.219, 12.204], [-9.48, 3.087, 12.849], [-3.159, 2.976, 13.022], [-6.383, 3.292, 13.031], [-9.433, 0.751, 13.535], [-6.711, 0.766, 13.664], [-2.967, 0.567, 14.145], [-5.093, 4.624, 15.088], [-8.152, 2.546, 15.169], [-0.863, 4.111, 15.114], [-3.088, 3.152, 15.414], [-5.421, 2.119, 15.44], [-1.069, 1.647, 15.591], [-7.985, 4.964, 15.492], [-4.261, 3.607, 17.655], [-8.926, 1.088, 17.496], [-1.748, 4.758, 17.371], [-6.776, 2.852, 17.408], [-3.943, 0.876, 17.024], [-9.226, 3.719, 17.458], [-1.935, 2.146, 17.819], [-6.415, 5.269, 17.374], [-3.13, 0.274, 19.546], [-8.056, 2.555, 19.637], [-0.606, 1.001, 19.755], [-5.668, 4.249, 19.919], [-3.431, 2.972, 20.016], [-7.849, -0.083, 19.697], [-0.943, 3.766, 19.711], [-5.476, 1.65, 19.376]]}, "structure_relaxed_in_r2scan": {"lattice_angstrom": [[0.0, 5.194, 0.0], [-9.565, 0.0, 0.0], [0.473, -1.917, 37.607]], "species": ["Ir", "V", "Ir", "V", "V", "Ir", "V", "Ir", "Ir", "Ir", "V", "Ir", "V", "V", "V", "N", "N", "N", "Ga", "Ga", "Ga", "Ga", "Ga", "N", "N", "Ga", "N", "N", "N", "N", "Ga", "Ga", "Ga", "Ga", "N", "Ga", "Ga", "N", "N", "N", "N", "N", "Ga", "Ga", "Ga", "Ga", "N", "Ga", "N", "Ga", "N", "Ga", "N", "Ga", "N", "Ga", "N", "Ga", "N", "Ga", "N", "Ga", "N", "Ga", "N", "Ga", "N", "Ga", "N", "Ga", "N", "Ga", "N", "Ga", "N", "Ga", "N", "Ga", "N", "Ga", "N", "Ga", "N", "Ga", "N", "Ga", "N", "Ga", "N", "Ga", "N", "Ga", "N", "Ga", "Ga", "Ga", "N", "N", "N", "N", "Ga", "N", "Ga", "Ga", "N", "Ga", "Ga", "N", "N", "Ga", "N", "N", "Ga", "Ga", "N", "Ga", "N", "Ga", "N", "Ga", "N", "N", "Ga", "V", "V", "V", "Ir", "Ir", "Ir", "V", "Ir", "Ir", "V", "Ir", "V", "V", "Ir", "Ir", "V", "V", "V", "V", "Ir", "Ir", "Ir", "Ir", "V", "V", "V", "V", "Ir", "Ir"], "cartesian_positions_angstrom": [[-2.339, 3.945, -15.971], [-4.696, 2.264, -15.807], [-7.178, 1.226, -15.418], [-7.1, 3.85, -15.955], [-9.578, 0.241, -15.862], [-9.412, 2.779, -15.594], [-2.328, 1.345, -15.576], [-4.743, 5.039, -15.205], [-6.044, 3.056, -13.778], [-3.35, 3.03, -13.773], [-1.295, 4.553, -13.69], [-8.389, 4.468, -13.716], [-9.595, 1.485, -13.426], [-6.262, 0.676, -12.981], [-3.346, 0.699, -13.076], [-1.602, 0.583, -12.103], [-7.99, 0.676, -12.089], [-4.785, 0.589, -11.815], [-1.689, 2.646, -11.915], [-7.821, 2.766, -11.988], [-4.749, 2.699, -11.769], [-1.591, 5.194, -10.206], [-7.981, 5.225, -10.199], [-7.95, 3.266, -10.116], [-1.617, 3.242, -10.078], [-4.786, 5.18, -10.01], [-4.775, 3.245, -9.953], [-0.005, 0.648, -9.258], [-3.154, 0.636, -9.19], [-6.414, 0.648, -9.187], [-9.558, 2.604, -9.232], [-3.165, 2.584, -9.123], [-6.402, 2.597, -9.145], [0.0, 5.197, -7.398], [-9.561, 3.239, -7.379], [-3.17, 5.19, -7.346], [-6.396, 5.195, -7.347], [-3.179, 3.239, -7.307], [-6.386, 3.243, -7.32], [-4.783, 0.64, -6.447], [-1.577, 0.643, -6.443], [-7.988, 0.645, -6.442], [-1.575, 2.598, -6.429], [-7.984, 2.6, -6.43], [-4.785, 2.598, -6.421], [-4.783, 0.002, -4.6], [-4.783, 3.241, -4.589], [-1.59, 0.002, -4.6], [-1.59, 3.24, -4.594], [-7.976, 0.002, -4.601], [-7.974, 3.24, -4.595], [-6.377, 2.599, -3.682], [-6.377, 0.642, -3.682], [-3.188, 2.599, -3.682], [-3.188, 0.642, -3.682], [0.0, 2.599, -3.682], [0.0, 0.642, -3.682], [-3.188, 0.002, -1.841], [-3.188, 3.239, -1.841], [0.0, 0.002, -1.841], [0.0, 3.239, -1.841], [-6.377, 0.002, -1.841], [-6.377, 3.239, -1.841], [-4.783, 2.599, -0.92], [-4.783, 0.642, -0.92], [-1.594, 2.599, -0.92], [-1.594, 0.642, -0.92], [-7.971, 2.599, -0.92], [-7.971, 0.642, -0.92], [-1.594, 0.002, 0.92], [-1.594, 3.239, 0.92], [-7.971, 0.002, 0.92], [-7.971, 3.239, 0.92], [-4.783, 0.002, 0.92], [-4.783, 3.239, 0.92], [-3.188, 2.599, 1.841], [-3.188, 0.642, 1.841], [0.0, 2.599, 1.841], [0.0, 0.642, 1.841], [-6.377, 2.599, 1.841], [-6.377, 0.642, 1.841], [0.0, 0.002, 3.682], [0.0, 3.239, 3.682], [-6.377, 0.002, 3.682], [-6.377, 3.239, 3.682], [-3.188, 0.002, 3.682], [-3.188, 3.239, 3.682], [-1.598, 2.598, 4.596], [-1.599, 0.643, 4.594], [-7.97, 2.599, 4.599], [-7.969, 0.642, 4.602], [-4.781, 2.598, 4.596], [-4.78, 0.643, 4.594], [-4.774, 5.197, 6.431], [-1.614, 5.197, 6.432], [-7.965, 5.198, 6.446], [-4.776, 3.242, 6.43], [-1.61, 3.241, 6.433], [-7.966, 3.24, 6.44], [-0.018, 0.647, 7.323], [-0.011, 2.599, 7.329], [-6.354, 0.645, 7.352], [-6.361, 2.599, 7.346], [-3.197, 2.599, 7.369], [-3.198, 0.642, 7.378], [-0.044, 5.196, 9.153], [-6.318, 5.2, 9.198], [-0.02, 3.247, 9.161], [-6.343, 3.248, 9.184], [-3.211, 5.2, 9.237], [-3.204, 3.244, 9.212], [-7.975, 0.671, 9.94], [-7.966, 2.602, 10.021], [-1.599, 2.595, 10.098], [-1.612, 0.65, 10.119], [-4.784, 2.595, 10.156], [-4.769, 0.647, 10.222], [-7.984, 0.094, 11.739], [-7.962, 3.309, 11.817], [-1.646, 5.305, 12.015], [-1.599, 3.272, 11.922], [-4.79, 3.24, 12.012], [-4.689, 0.19, 12.213], [-9.521, 3.112, 12.852], [-3.18, 2.993, 13.024], [-6.38, 3.278, 13.02], [-9.435, 0.845, 13.55], [-6.689, 0.785, 13.641], [-2.92, 0.658, 14.149], [-5.01, 4.627, 15.052], [-8.088, 2.548, 15.195], [-0.818, 4.16, 15.135], [-3.018, 3.165, 15.4], [-5.368, 2.081, 15.433], [-1.004, 1.73, 15.6], [-7.892, 4.956, 15.453], [-4.237, 3.63, 17.627], [-8.938, 1.05, 17.463], [-1.715, 4.753, 17.371], [-6.704, 2.769, 17.415], [-4.016, 0.936, 17.154], [-9.18, 3.723, 17.48], [-1.933, 2.131, 17.814], [-6.458, 5.171, 17.41], [-3.113, 0.219, 19.569], [-8.043, 2.498, 19.593], [-0.605, 0.962, 19.744], [-5.687, 4.206, 19.948], [-3.404, 2.906, 19.964], [-7.861, -0.151, 19.682], [-0.91, 3.737, 19.697], [-5.464, 1.598, 19.393]]}}, {"contact_face": "(110)", "contact_strains_percent": [4.3, -4.2], "area_angstrom2": 49.7, "formula": "Ga42Ir23N42V23", "electron_barrier_eV": 0.62, "hole_barrier_eV": 2.53, "interface_energy_J_per_m2": 1.82, "rough_electron_barriers_at_the_semiconductors_upper_and_lower_faces_from_the_field_in_its_middle_eV": [0.72, 0.52], "k_mesh": [6, 4, 1], "largest_force_eV_per_angstrom": 0.117, "relaxation_settled": true, "thickest_mixed_layer_angstrom": 0.0, "contact_atoms": 46, "contact_atoms_over_3.6_angstrom_from_the_semiconductors": 29, "structure_from_the_learned_potential": {"lattice_angstrom": [[0.0, 5.194, 0.0], [-9.565, 0.0, 0.0], [-4.857, 1.051, 32.627]], "species": ["V", "V", "V", "V", "Ir", "Ir", "Ir", "Ir", "Ir", "Ir", "Ir", "V", "V", "V", "V", "N", "N", "Ga", "N", "Ga", "Ga", "Ga", "Ga", "N", "N", "Ga", "N", "N", "N", "N", "Ga", "Ga", "Ga", "Ga", "N", "Ga", "N", "Ga", "N", "Ga", "N", "Ga", "N", "Ga", "N", "Ga", "N", "Ga", "N", "Ga", "N", "Ga", "N", "Ga", "N", "Ga", "N", "Ga", "N", "Ga", "N", "Ga", "N", "Ga", "N", "Ga", "N", "Ga", "N", "Ga", "N", "Ga", "N", "Ga", "N", "Ga", "N", "Ga", "N", "Ga", "N", "Ga", "Ga", "N", "Ga", "N", "N", "N", "N", "Ga", "Ga", "Ga", "N", "Ga", "Ga", "N", "N", "N", "Ga", "V", "V", "V", "Ir", "Ir", "Ir", "Ir", "Ir", "Ir", "Ir", "Ir", "V", "V", "V", "V", "V", "V", "V", "V", "Ir", "Ir", "Ir", "Ir", "Ir", "Ir", "Ir", "Ir", "V", "V", "V", "V"], "cartesian_positions_angstrom": [[-4.061, 3.845, -13.217], [-1.565, 0.206, -13.176], [-6.447, 2.226, -13.097], [-8.844, 1.373, -12.947], [-8.857, 4.056, -13.131], [-1.688, 2.741, -12.85], [-3.982, 1.206, -12.614], [-6.383, 4.957, -12.486], [-7.814, 3.03, -11.018], [-2.781, 4.452, -11.005], [-5.114, 3.096, -10.997], [-0.352, 4.505, -10.887], [-1.562, 1.449, -10.646], [-7.834, 0.694, -10.37], [-4.887, 0.649, -10.218], [-0.012, 0.573, -9.361], [-3.173, 0.666, -9.33], [-3.332, 2.764, -9.233], [-6.399, 0.588, -9.11], [-9.476, 2.624, -9.154], [-6.438, 2.672, -9.009], [-0.006, 5.187, -7.446], [-3.173, 5.217, -7.423], [-3.205, 3.254, -7.378], [-9.539, 3.225, -7.335], [-6.38, 5.181, -7.274], [-6.382, 3.242, -7.22], [-1.586, 0.637, -6.503], [-8.004, 0.628, -6.45], [-4.754, 0.641, -6.449], [-1.599, 2.594, -6.464], [-4.756, 2.59, -6.397], [-7.99, 2.575, -6.37], [-4.773, 0.001, -4.584], [-4.777, 3.243, -4.59], [-1.593, 0.002, -4.615], [-1.597, 3.234, -4.632], [-7.981, -0.002, -4.582], [-7.975, 3.242, -4.577], [-6.377, 2.599, -3.682], [-6.377, 0.642, -3.682], [-3.188, 2.599, -3.682], [-3.188, 0.642, -3.682], [0.0, 2.599, -3.682], [0.0, 0.642, -3.682], [-3.188, 0.002, -1.841], [-3.188, 3.239, -1.841], [0.0, 0.002, -1.841], [0.0, 3.239, -1.841], [-6.377, 0.002, -1.841], [-6.377, 3.239, -1.841], [-4.783, 2.599, -0.92], [-4.783, 0.642, -0.92], [-1.594, 2.599, -0.92], [-1.594, 0.642, -0.92], [-7.971, 2.599, -0.92], [-7.971, 0.642, -0.92], [-1.594, 0.002, 0.92], [-1.594, 3.239, 0.92], [-7.971, 0.002, 0.92], [-7.971, 3.239, 0.92], [-4.783, 0.002, 0.92], [-4.783, 3.239, 0.92], [-3.188, 2.599, 1.841], [-3.188, 0.642, 1.841], [0.0, 2.599, 1.841], [0.0, 0.642, 1.841], [-6.377, 2.599, 1.841], [-6.377, 0.642, 1.841], [0.0, 0.002, 3.682], [0.0, 3.239, 3.682], [-6.377, 0.002, 3.682], [-6.377, 3.239, 3.682], [-3.188, 0.002, 3.682], [-3.188, 3.239, 3.682], [-1.599, 2.595, 4.556], [-1.591, 0.652, 4.558], [-7.959, 2.6, 4.593], [-7.958, 0.641, 4.628], [-4.796, 2.599, 4.613], [-4.792, 0.636, 4.632], [-1.564, 5.168, 6.334], [-4.844, 5.192, 6.468], [-1.622, 3.226, 6.414], [-7.898, 5.204, 6.472], [-7.946, 3.248, 6.444], [-4.825, 3.232, 6.508], [-3.162, 0.615, 7.232], [-9.562, 0.654, 7.253], [-9.565, 2.598, 7.252], [-3.212, 2.569, 7.326], [-6.413, 2.62, 7.49], [-6.356, 0.664, 7.536], [-2.962, 5.158, 8.97], [-9.557, 0.136, 9.07], [-0.068, 3.23, 9.07], [-3.157, 3.074, 9.263], [-6.707, 3.404, 9.295], [-6.236, 0.151, 9.54], [-1.519, 3.093, 10.258], [-8.275, 3.259, 10.33], [-3.87, 1.698, 10.608], [-1.559, 0.58, 10.917], [-3.964, 4.295, 11.052], [-6.041, 2.429, 11.054], [-8.348, 0.802, 11.089], [-0.211, 3.926, 12.451], [-2.548, 2.442, 12.652], [-4.846, 0.856, 12.978], [-7.18, 4.632, 12.978], [-0.276, 1.304, 13.163], [-7.514, 2.181, 13.191], [-2.507, 4.985, 13.219], [-5.006, 3.393, 13.236], [-1.41, 3.337, 14.877], [-8.733, 4.528, 14.909], [-3.736, 2.072, 14.964], [-6.295, 0.726, 15.05], [-1.484, 0.715, 15.441], [-8.7, 1.961, 15.479], [-3.913, 4.642, 15.396], [-6.329, 3.292, 15.44], [-0.311, 3.966, 17.22], [-7.459, 5.198, 17.263], [-2.705, 2.765, 17.209], [-5.051, 1.346, 17.225], [-2.57, 5.439, 17.66], [-0.322, 1.406, 17.793], [-5.119, 3.854, 17.609], [-7.612, 2.572, 17.719]]}, "structure_relaxed_in_r2scan": {"lattice_angstrom": [[0.0, 5.194, 0.0], [-9.565, 0.0, 0.0], [-4.8, 1.054, 32.545]], "species": ["V", "V", "V", "V", "Ir", "Ir", "Ir", "Ir", "Ir", "Ir", "Ir", "V", "V", "V", "V", "N", "N", "Ga", "N", "Ga", "Ga", "Ga", "Ga", "N", "N", "Ga", "N", "N", "N", "N", "Ga", "Ga", "Ga", "Ga", "N", "Ga", "N", "Ga", "N", "Ga", "N", "Ga", "N", "Ga", "N", "Ga", "N", "Ga", "N", "Ga", "N", "Ga", "N", "Ga", "N", "Ga", "N", "Ga", "N", "Ga", "N", "Ga", "N", "Ga", "N", "Ga", "N", "Ga", "N", "Ga", "N", "Ga", "N", "Ga", "N", "Ga", "N", "Ga", "N", "Ga", "N", "Ga", "Ga", "N", "Ga", "N", "N", "N", "N", "Ga", "Ga", "Ga", "N", "Ga", "Ga", "N", "N", "N", "Ga", "V", "V", "V", "Ir", "Ir", "Ir", "Ir", "Ir", "Ir", "Ir", "Ir", "V", "V", "V", "V", "V", "V", "V", "V", "Ir", "Ir", "Ir", "Ir", "Ir", "Ir", "Ir", "Ir", "V", "V", "V", "V"], "cartesian_positions_angstrom": [[-3.975, 3.853, -13.138], [-1.529, 0.243, -13.132], [-6.416, 2.207, -13.069], [-8.799, 1.304, -12.868], [-8.778, 3.974, -13.224], [-1.685, 2.769, -12.791], [-3.94, 1.205, -12.612], [-6.363, 5.006, -12.458], [-7.789, 3.023, -11.056], [-2.751, 4.458, -10.932], [-5.101, 3.046, -11.014], [-0.296, 4.56, -10.979], [-1.55, 1.474, -10.652], [-7.814, 0.697, -10.351], [-4.903, 0.677, -10.21], [0.011, 0.604, -9.369], [-3.174, 0.675, -9.318], [-3.333, 2.754, -9.219], [-6.38, 0.587, -9.066], [-9.444, 2.665, -9.177], [-6.423, 2.7, -9.021], [-0.004, 5.203, -7.463], [-3.18, 5.224, -7.431], [-3.208, 3.266, -7.355], [-9.544, 3.248, -7.337], [-6.377, 5.18, -7.259], [-6.386, 3.245, -7.208], [-1.585, 0.648, -6.499], [-8.007, 0.64, -6.441], [-4.753, 0.65, -6.433], [-1.598, 2.606, -6.474], [-4.76, 2.598, -6.395], [-7.996, 2.586, -6.379], [-4.772, 0.002, -4.59], [-4.778, 3.245, -4.574], [-1.593, 0.006, -4.63], [-1.595, 3.238, -4.622], [-7.983, -0.0, -4.593], [-7.976, 3.244, -4.568], [-6.377, 2.599, -3.682], [-6.377, 0.642, -3.682], [-3.188, 2.599, -3.682], [-3.188, 0.642, -3.682], [0.0, 2.599, -3.682], [0.0, 0.642, -3.682], [-3.188, 0.002, -1.841], [-3.188, 3.239, -1.841], [0.0, 0.002, -1.841], [0.0, 3.239, -1.841], [-6.377, 0.002, -1.841], [-6.377, 3.239, -1.841], [-4.783, 2.599, -0.92], [-4.783, 0.642, -0.92], [-1.594, 2.599, -0.92], [-1.594, 0.642, -0.92], [-7.971, 2.599, -0.92], [-7.971, 0.642, -0.92], [-1.594, 0.002, 0.92], [-1.594, 3.239, 0.92], [-7.971, 0.002, 0.92], [-7.971, 3.239, 0.92], [-4.783, 0.002, 0.92], [-4.783, 3.239, 0.92], [-3.188, 2.599, 1.841], [-3.188, 0.642, 1.841], [0.0, 2.599, 1.841], [0.0, 0.642, 1.841], [-6.377, 2.599, 1.841], [-6.377, 0.642, 1.841], [0.0, 0.002, 3.682], [0.0, 3.239, 3.682], [-6.377, 0.002, 3.682], [-6.377, 3.239, 3.682], [-3.188, 0.002, 3.682], [-3.188, 3.239, 3.682], [-1.6, 2.594, 4.571], [-1.591, 0.65, 4.545], [-7.961, 2.598, 4.604], [-7.96, 0.641, 4.61], [-4.795, 2.599, 4.629], [-4.789, 0.637, 4.619], [-1.567, 5.172, 6.337], [-4.834, 5.2, 6.478], [-1.624, 3.23, 6.41], [-7.9, 5.203, 6.47], [-7.963, 3.249, 6.438], [-4.821, 3.241, 6.496], [-3.154, 0.629, 7.23], [-9.561, 0.642, 7.243], [-9.575, 2.582, 7.269], [-3.215, 2.58, 7.354], [-6.419, 2.625, 7.485], [-6.358, 0.678, 7.488], [-2.902, 5.168, 8.978], [-9.56, 0.086, 9.072], [-0.101, 3.225, 9.08], [-3.129, 3.101, 9.253], [-6.692, 3.416, 9.256], [-6.269, 0.144, 9.523], [-1.552, 3.048, 10.341], [-8.273, 3.146, 10.302], [-3.813, 1.626, 10.699], [-1.505, 0.6, 10.944], [-3.895, 4.263, 11.038], [-5.992, 2.443, 10.963], [-8.323, 0.787, 11.048], [-0.144, 3.808, 12.512], [-2.501, 2.371, 12.785], [-4.851, 0.904, 12.968], [-7.207, 4.778, 12.985], [-0.165, 1.255, 13.11], [-7.409, 2.26, 13.136], [-2.494, 4.907, 13.19], [-5.032, 3.457, 13.151], [-1.54, 3.617, 14.92], [-8.676, 4.951, 14.916], [-3.953, 2.233, 14.955], [-6.313, 0.943, 15.044], [-1.584, 1.028, 15.29], [-8.839, 2.413, 15.347], [-3.948, 4.806, 15.352], [-6.371, 3.474, 15.358], [-0.37, 4.282, 17.187], [-7.447, 5.328, 17.195], [-2.776, 3.007, 17.231], [-5.033, 1.447, 17.228], [-2.533, 5.695, 17.533], [-0.261, 1.706, 17.639], [-5.226, 3.969, 17.501], [-7.609, 2.666, 17.602]]}}], "notes_on_the_results": {"notes": ["the search could add or remove atoms at the chemical potentials given, as if from a reservoir, and the interface energy includes what that gained; had the two crystals been their only source, with pure elements left over, the same cells would give 1.79 J/m², or less if those elements reacted in turn"]}, "run_times": ["structure search with the learned potential PET-MAD, 3 runs (130 to 197 atoms): 839 to 1,062 s each on 16 vCPUs (AMD EPYC).", "r²SCAN relaxation in our DFT code, 2 runs (130 to 152 atoms): 565 to 802 s each on 16 vCPUs (AMD EPYC, Intel Xeon).", "r²SCAN single point in our DFT code (152 atoms): 1,215 s on 16 vCPUs (AMD EPYC).", "r²SCAN single point in our DFT code (130 atoms): 386 s on 16 vCPUs (AMD EPYC)."]}